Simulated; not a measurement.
{"formula": "Tl2TiCl4F2", "space_group": "C2/m", "property": "spin–orbit splittings at the band edges", "method": {"name": "r²SCAN with spin–orbit coupling", "program": "dft", "known_error": "In our tests on 11 semiconductors with no atom heavier than tellurium, r²SCAN's split-off energies were typically 5% under the measured ones (in Carrier and Wei, arXiv:cond-mat/0403409), while its gaps are usually too narrow, and its spin splittings have had only one test against measurement (Sakano et al., arXiv:1205.3005)."}, "notes": ["The bands, and so the gap, were made self-consistent with spin–orbit coupling, with no atom moved.", "The crystal has an inversion, which with time reversal keeps every level twofold, so no band's spins are split.", "Coordinates of k are in the reciprocal axes of the conventional cell.", "The remaining notes are on the crystal's structure and ground state.", "The gap of a halide in r²SCAN+rVV10 is typically 25 to 35% too narrow, by our tests."], "values": {"r²SCAN_gap_without_the_coupling_eV": 2.18, "r²SCAN_gap_with_the_coupling_eV": 2.16, "valence_top_at": "zone-boundary point k = (1, 0, 0)", "conduction_bottom_at": "Γ", "valence_spin_splitting_meV": 0, "valence_spin_splitting_coefficient_α_eV_Å": 0, "conduction_spin_splitting_meV": 0, "conduction_spin_splitting_coefficient_α_eV_Å": 0}, "structure": {"cell": {"a": 10.909, "b": 6.882, "c": 5.45, "beta": 99.96}, "sites": [["Tl", "4i", 0.3314, 0, 0.6883], ["Ti", "2a", 0, 0, 0], ["Cl", "8j", 0.0995, 0.2454, 0.8007], ["F", "4i", 0.132, 0, 0.2586]], "relaxed_in": "r²SCAN+rVV10", "starting_structure": "a calculated one from the Alexandria database"}, "ground_state": {"method": "r²SCAN+rVV10", "program": "dft", "energy_above_hull_meV_per_atom": 13, "magnetic_order": "none"}, "notes_on_the_results": {"notes": ["Without the coupling, neither edge is a threefold level that lies clear of the other bands, so no split-off energy is given."]}, "run_times": {"this_property": ["r²SCAN single point, 2 runs (9 atoms): 4 s (50 k-points) and 8 s (216 k-points) on 4 vCPUs (AMD EPYC).", "r²SCAN single point with band energies, 2 runs (9 atoms, 50 k-points): 6 s (bands at 59 k-points) and 8 s (bands at 89 k-points) on 4 vCPUs (AMD EPYC).", "r²SCAN+SOC single point with band energies (9 atoms, 50 k-points, with a search for the band edges over many further k-points): 18 s on 16 vCPUs (Intel Xeon).", "Together these used 6.5 vCPU-minutes."]}}